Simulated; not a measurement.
{"formula": "Ba2TaO3N", "space_group": "Cmcm", "property": "phonon spectrum", "method": {"name": "harmonic phonons by finite displacements in r²SCAN", "program": "Our DFT code for the forces and phonopy 4.13 for the interpolation, with our own scripts for the force constants and sums", "known_error": "In our tests of r²SCAN, 11 of 136 crystals with a measured structure had an imaginary mode, and in 7 crystals whose lowest mode was at 20i to 73i cm⁻¹, VASP's lay within 9 cm⁻¹ of it."}, "notes": ["The force constants are from frozen waves at 6 distinct wavevectors, on a superlattice that is at least 11 Å across.", "The LO–TO splitting is from Born charges and ε∞ found by perturbation theory in our DFT code with r²SCAN.", "The optical frequencies at Γ are without the shift of the longitudinal modes.", "The zone's boundary is listed only where a wave doubles the cell.", "The dispersion's lines are in the reciprocal axes of the conventional cell, and run from Γ up to the wave that doubles the primitive cell. A point with * is interpolated, which is least sure for the lowest branches, and can make a real mode imaginary. At ζ = 0 the longitudinal modes have their shift for that direction.", "A negative frequency is an imaginary one.", "Wavevectors q are in the reciprocal axes of the conventional cell.", "The values leave out spin–orbit coupling.", "The remaining notes are on the crystal's structure and ground state.", "The gap in r²SCAN is typically 20 to 30% too narrow, by our tests."], "caution": "Some of these results are doubtful; see the notes after them.", "structure": {"cell": {"a": 13.396, "b": 5.854, "c": 5.817}, "sites": [["Ba", "8g", 0.1454, 0.2383, 0.25], ["Ta", "4c", 0, 0.7306, 0.25], ["O", "4a", 0, 0, 0], ["O", "8g", 0.1504, 0.7615, 0.25], ["N", "4b", 0, 0.5, 0]], "relaxed_in": "r²SCAN", "starting_structure": "a calculated one from the Open Quantum Materials Database"}, "values": {"has_imaginary_modes": true, "most_imaginary_frequency_cm-1": -62, "most_imaginary_at": "q = (1, 0, 0)", "highest_frequency_cm-1": 951, "optical_frequencies_at_gamma_cm-1": [-57, 94, 96, 98, 102, 107, 109, 114, 118, 126, 131, 141, 145, 152, 153, 173, 181, 188, 198, 201, 239, 264, 270, 272, 301, 305, 319, 358, 413, 415, 431, 459, 463, 471, 477, 528, 584, 612, 929], "highest_longitudinal_frequency_at_gamma_cm-1": 951, "frequencies_at_zone_boundary_cm-1": {"q = (1, 0, 0)": [-62, 40, 43, 85, 86, 92, 93, 106, 107, 109, 111, 124, 125, 129, 143, 145, 149, 154, 173, 179, 190, 190, 206, 249, 258, 266, 274, 297, 314, 317, 405, 415, 431, 446, 457, 459, 502, 515, 555, 612, 626, 929], "q = (1/2, 1/2, 0)": [55, 63, 77, 83, 93, 93, 98, 100, 107, 108, 125, 129, 143, 143, 149, 171, 173, 187, 190, 191, 212, 232, 235, 236, 239, 272, 283, 300, 367, 380, 400, 411, 424, 466, 470, 475, 495, 498, 516, 626, 673, 945], "q = (0, 0, 1/2)": [67, 67, 69, 69, 92, 92, 95, 95, 111, 111, 126, 126, 147, 147, 157, 157, 189, 189, 203, 203, 231, 231, 234, 234, 257, 257, 305, 305, 371, 371, 391, 391, 443, 443, 469, 469, 486, 486, 543, 543, 879, 879], "q = (1, 0, 1/2)": [70, 70, 83, 83, 97, 97, 102, 102, 107, 107, 122, 122, 145, 145, 158, 158, 183, 183, 187, 187, 229, 229, 240, 240, 257, 257, 289, 289, 380, 380, 413, 413, 445, 445, 479, 479, 496, 496, 525, 525, 872, 872], "q = (1/2, 1/2, 1/2)": [75, 75, 84, 84, 87, 87, 91, 91, 102, 102, 108, 108, 140, 140, 163, 163, 171, 171, 178, 178, 206, 206, 279, 279, 282, 282, 331, 331, 359, 359, 420, 420, 444, 444, 450, 450, 480, 480, 517, 517, 868, 868]}, "dispersion_cm-1": {"(ζ, 0, 0)": {"ζ = 0": [-57, 0, 0, 0, 94, 96, 98, 102, 107, 109, 114, 118, 126, 131, 141, 152, 153, 167, 173, 182, 188, 198, 201, 239, 264, 270, 272, 301, 305, 319, 408, 415, 431, 459, 463, 466, 471, 528, 584, 607, 612, 929], "ζ = 1/2*": [-59, 27, 28, 59, 92, 92, 98, 99, 108, 111, 112, 120, 125, 128, 147, 152, 159, 161, 163, 174, 189, 198, 204, 243, 263, 266, 274, 301, 308, 318, 407, 415, 423, 459, 461, 463, 486, 521, 566, 612, 620, 929], "ζ = 1": [-62, 40, 43, 85, 86, 92, 93, 106, 107, 109, 111, 124, 125, 129, 143, 145, 149, 154, 173, 179, 190, 190, 206, 249, 258, 266, 274, 297, 314, 317, 405, 415, 431, 446, 457, 459, 502, 515, 555, 612, 626, 929]}, "(0, ζ, 0)": {"ζ = 0": [-57, 0, 0, 0, 94, 96, 98, 102, 107, 109, 114, 119, 126, 131, 141, 145, 153, 173, 181, 188, 198, 201, 239, 249, 264, 272, 301, 305, 319, 358, 409, 413, 415, 431, 459, 469, 477, 504, 584, 612, 616, 951], "ζ = 1/2*": [54, 62, 78, 88, 89, 92, 95, 102, 108, 108, 122, 130, 142, 142, 154, 172, 172, 180, 192, 199, 212, 225, 229, 241, 244, 272, 283, 308, 367, 383, 397, 400, 434, 469, 470, 472, 480, 500, 524, 626, 673, 945], "ζ = 1": [-62, 40, 43, 85, 86, 92, 93, 106, 107, 109, 111, 124, 125, 129, 143, 145, 149, 154, 173, 179, 190, 190, 206, 249, 258, 266, 274, 297, 314, 317, 405, 415, 431, 446, 457, 459, 502, 515, 555, 612, 626, 929]}, "(0, 0, ζ)": {"ζ = 0": [0, 0, 0, 94, 96, 98, 102, 107, 109, 112, 114, 118, 131, 141, 145, 152, 153, 173, 181, 188, 198, 201, 229, 264, 270, 272, 301, 305, 319, 358, 406, 413, 415, 431, 460, 463, 471, 477, 528, 584, 788, 929], "ζ = 1/4*": [35, 41, 73, 90, 90, 91, 100, 101, 105, 105, 115, 130, 138, 145, 147, 161, 183, 185, 187, 194, 202, 216, 240, 256, 261, 267, 285, 311, 348, 363, 397, 407, 419, 451, 459, 473, 476, 477, 532, 565, 823, 916], "ζ = 1/2": [67, 67, 69, 69, 92, 92, 95, 95, 111, 111, 126, 126, 147, 147, 157, 157, 189, 189, 203, 203, 231, 231, 234, 234, 257, 257, 305, 305, 371, 371, 391, 391, 443, 443, 469, 469, 486, 486, 543, 543, 879, 879]}}, "density_of_states": {"bin_width_cm-1": 50, "percent_of_modes": [1, 17, 16, 13, 8, 8, 5, 4, 7, 10, 4, 1, 0, 0, 0, 1, 1, 1, 2], "percent_imaginary": "<0.1"}, "mean_frequency_cm-1": null, "zero_point_energy_meV_per_atom": null, "vibrational_entropy_J_per_K_mol_atoms": null, "isochoric_heat_capacity_J_per_K_mol_atoms": null}, "ground_state": {"method": "r²SCAN", "program": "our DFT code", "energy_above_hull_meV_per_atom": 0, "magnetic_order": "none"}, "notes_on_the_results": {"notes": ["There are imaginary modes at 2 of the 6 wavevectors that were calculated. The lowest calculated mode is 62i cm⁻¹ at the zone-boundary point q = (1, 0, 0). It has 47% of its kinetic energy on O and 45% on Ta, and moves the atoms mostly along c. O moves furthest. So the crystal would distort at 0 K, unless zero-point motion prevents it. Heat can make such a structure stable, which harmonic phonons can't show.", "The sums over the modes don't count as values, since they need every mode to be real. With every imaginary mode taken as a real one of the same size, the sums over the zone give a mean frequency of 276 cm⁻¹, a zero-point energy of 51.3 meV per atom, and at 298 K an entropy of 26.3 and a heat capacity of 20.9 J/(K·mol of atoms)."]}, "run_times": {"this_property": ["Our DFT code, r²SCAN single point (14 atoms, 128 k-points): 13 s on 4 vCPUs (AMD EPYC).", "Our DFT code, r²SCAN single point, 63 runs: from 10 s (14 atoms, 128 k-points) to 26 s (28 atoms, 64 k-points) on 16 vCPUs (AMD EPYC), summing to 20 min.", "Our DFT code, r²SCAN DFPT permittivity and Born charges with their ground state (14 atoms, 120 k-points, 675-point k-mesh for the density and further k-points of its own for the field's response): 82 s on 16 vCPUs (AMD EPYC).", "phonopy, phonon spectrum and thermal properties from given force constants (14 atoms): 4 s on 4 vCPUs (AMD EPYC).", "phonopy, phonon density of states from given force constants (14 atoms): 3 s on 4 vCPUs (AMD EPYC).", "phonopy, phonon dispersion from given force constants (14 atoms): 1 s on 4 vCPUs (AMD EPYC).", "Together these used 5.8 vCPU-hours."]}}